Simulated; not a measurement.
{"formula": "VIr", "space_group": "Cmmm", "property": "altermagnetism and spin splitting", "method": {"name": "r²SCAN", "program": "dft", "known_error": "Its classing of a given order agreed with a second analysis for all 137 antiferromagnets in our tests, so it is as sure as the calculated order and structure."}, "notes": ["In the calculated order, spins are opposed in all of the V–V pairs at 2.34 Å and in none at 2.81 Å. The real crystal's pattern can be another.", "The values leave out spin–orbit coupling."], "caution": "The crystal's structure or ground state is in some doubt; see the notes after the results.", "structure": {"cell": {"a": 5.745, "b": 6.731, "c": 2.811}, "sites": [["V", "4g", 0.2034, 0, 0], ["Ir", "4j", 0, 0.2832, 0.5]], "relaxed_in": "r²SCAN", "starting_structure": "a measured one from the Crystallography Open Database"}, "values": {"is_altermagnet": false, "largest_spin_moment_within_a_sphere_μB": 0.23}, "ground_state": {"method": "r²SCAN", "program": "dft", "energy_above_hull_meV_per_atom": 0, "magnetic_order": "antiferromagnetic", "kind_of_order_is_decided_in_this_method": false}, "notes_on_the_results": {"notes": ["It isn't an altermagnet, since an inversion takes one spin's atoms to the other's, which makes the two spins' bands the same at every k-point. None of the orders that were searched is one.", "The remaining notes are on the crystal's structure and ground state.", "The magnetic order is undecided, since the lowest states are too close to rank with confidence. DFT often gives a metal weak moments that the real one lacks, so this one's may not be real."]}}